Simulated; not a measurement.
{"formula": "ThCoSb", "space_group": "F-43m", "property": "effective masses", "method": {"name": "r²SCAN without spin–orbit coupling or phonons, as the bare bands' conductivity masses, averaged over each edge's carriers at 300 K", "program": "The DFT code and BoltzTraP2 26.3.1", "known_error": "We have no test on the bands of thorium, whose masses depend strongly on the functional."}, "notes": ["The distance to the next band is the least at one k-point, among the states within 0.1 eV of the edge.", "Spin–orbit coupling splits a degenerate valence top, and in our tests on nine cubic crystals made the holes' density-of-states mass 1.8 times lighter.", "In reality an actinide's 5f bands are much changed by spin–orbit coupling and by correlation, which are left out, so the figures for any edge that is made of them are only a rough guide.", "Coordinates of k are in the reciprocal axes of the conventional cell.", "The remaining notes are on the crystal's structure and ground state.", "r²SCAN puts the magnetic metals Cr, Fe and Co too low in energy beside many of their compounds, so one that has been made can seem unstable, most of all where that element is among its competing phases."], "caution": "Some of these results are doubtful; see the notes after them.", "values": {"electron_mass_mₑ": 0.63, "electron_density_of_states_mass_mₑ": 2.4, "effective_density_of_conduction_states_at_300_K_per_cm3": 9.4e+19, "conduction_bottom_at": "near k = (0.5, 0, 0)", "distance_to_the_next_conduction_band_eV": 0.86, "hole_mass_mₑ": 1.3, "hole_density_of_states_mass_mₑ": 5.6, "effective_density_of_valence_states_at_300_K_per_cm3": 3.3e+20, "valence_top_at": "L", "distance_to_the_next_valence_band_eV": 0.0}, "structure": {"cell": {"a": 6.5}, "sites": [["Th", "4a", 0, 0, 0], ["Co", "4c", 0.25, 0.25, 0.25], ["Sb", "4b", 0.5, 0.5, 0.5]], "relaxed_in": "r²SCAN", "starting_structure": "a calculated one from the Alexandria database"}, "ground_state": {"method": "r²SCAN", "program": "dft", "energy_above_hull_meV_per_atom": 46, "magnetic_order": "none"}, "notes_on_the_results": {"notes": ["Two bands meet at the valence top, to within 5 meV.", "With spin–orbit coupling the valence top is at W, so the holes' masses may differ from these.", "The remaining notes are on the crystal's structure and ground state.", "Without spin–orbit coupling, a narrow gap in r²SCAN of a compound of Sb, Te, Hg or Tl can be too wide as well as too narrow."]}, "run_times": {"this_property": ["r²SCAN single point with band energies, 7 runs (3 atoms, 7×7×7 k-mesh): from 3 s (bands at 1 k-point) to 16 s (bands at 70 k-points) on 4 vCPUs, summing to 52 s.", "BoltzTraP2, band interpolation and Boltzmann transport (3 atoms, 6 bands, 508 irreducible k-points): 32 s on 4 vCPUs (AMD EPYC).", "Together these used 5.6 vCPU-minutes."]}}